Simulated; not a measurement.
{"formula": "BaO", "space_group": "Fm-3m", "property": "dielectric response", "method": {"name": "r²SCAN perturbation theory, at 0 K", "program": "dft", "known_error": "In our tests against measurements, in r²SCAN, electronic permittivities of main-group and closed-shell compounds were typically 4% too high (65 crystals), and static ones over 40 were from 6 to 130% too high, the largest worst (8, mostly measured at room temperature)."}, "notes": ["The indices and the reflectance, at normal incidence, hold well below the gap and above the vibrations, and the polarisability is by Clausius and Mossotti's relation.", "The listed frequencies are harmonic, at Γ and transverse, with each degenerate set given once. Stability away from Γ wasn't calculated.", "The remaining notes are on the crystal's structure and ground state.", "The gap in r²SCAN is typically 20 to 30% too narrow, by our tests."], "structure": {"cell": {"a": 5.544}, "sites": [["Ba", "4a", 0, 0, 0], ["O", "4b", 0.5, 0.5, 0.5]], "relaxed_in": "r²SCAN", "starting_structure": "a measured one from the Crystallography Open Database"}, "values": {"static_permittivity": 59.3, "electronic_permittivity": 3.88, "ionic_permittivity": 55.4, "refractive_index": 1.97, "principal_refractive_indices": [1.97, 1.97, 1.97], "birefringence": 0.0, "reflectance_below_the_gap": 0.107, "electronic_polarisability_Å3_per_formula_unit": 4.98, "static_permittivity_tensor": [[59.3, 0, 0], [0, 59.3, 0], [0, 0, 59.3]], "electronic_permittivity_tensor": [[3.88, 0, 0], [0, 3.88, 0], [0, 0, 3.88]], "born_charges_e": [{"site": "Ba", "mean": 2.71}, {"site": "O", "mean": -2.71}], "infrared_active_frequencies_cm-1": [103], "permittivity_that_each_adds": [55.4], "other_optical_frequencies_cm-1": [], "highest_polar_longitudinal_frequency_cm-1": 404}, "measured": ["The measured highest zone-centre phonon that isn't an LO mode is 146 cm⁻¹ (quoted by Rakesh Roshan et al., arXiv:2110.13857, 2021).", "The measured static permittivity is 34, from 248 to 333 K, by dielectric measurement (quoted by Young and Frederikse, Journal of Physical and Chemical Reference Data, 1973).", "The measured electronic permittivity is 3.83 (quoted on the web site homepages.ucl.ac.uk).", "A measured frequency includes anharmonicity, which a harmonic one leaves out, and a mode that the measurement doesn't see can lie higher.", "A static permittivity can change greatly with temperature where a phonon is soft.", "Measured: electronic permittivity 4 (298 K).", "Measured: electronic permittivity 3.9 (from n squared).", "Measured: electronic permittivity 3.9 (square of refractive index).", "Measured: highest zone-centre phonon 146 cm⁻¹ (infrared TO mode).", "Measured: refractive index 1.98 (at 589 nm, made by fusion).", "Measured: refractive index 1.98 (at 589.3 nm, 293 K).", "Measured: refractive index 1.98 (rock-salt, at 589 nm).", "Measured: static permittivity 34 (298 K).", "Measured: static permittivity 32.8.", "Measured: zone-centre LO phonon 440 cm⁻¹.", "Measured: zone-centre LO phonon 425 cm⁻¹ (cubic)."], "ground_state": {"method": "r²SCAN", "program": "dft", "energy_above_hull_meV_per_atom": 0, "magnetic_order": "none"}, "notes_on_the_results": {"notes": ["The ions' part of the static permittivity comes from the vibration at 103 cm⁻¹, whose kinetic energy is 90% O and 10% Ba.", "The structure's symmetry forbids piezoelectricity."]}, "run_times": {"this_property": ["r²SCAN DFPT Γ-point phonons, permittivity and Born charges with their ground state (2 atoms, 7×7×7 k-mesh): 7 s on 4 vCPUs (AMD EPYC)."]}}